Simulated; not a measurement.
{"formula": "Sr2PdPt3Sb4", "space_group": "P-4m2", "property": "band gap", "method": {"name": "HSE06, without phonons or spin–orbit coupling, but for the values that name the coupling", "program": "dft", "known_error": "In our tests HSE06 closed several narrow gaps, of up to 0.3 eV, and an optical one of 0.75 eV. A zero can also be false where the real crystal has a lower symmetry."}, "values": {"band_gap_eV": 0.0, "band_gap_with_spin_orbit_eV": 0.0}, "structure": {"cell": {"a": 4.691, "c": 10.634}, "sites": [["Sr", "2g", 0, 0.5, 0.2402], ["Pd", "1a", 0, 0, 0], ["Pt", "1b", 0.5, 0.5, 0], ["Pt", "2g", 0, 0.5, 0.6243], ["Sb", "1c", 0.5, 0.5, 0.5], ["Sb", "1d", 0, 0, 0.5], ["Sb", "2g", 0, 0.5, 0.8729]], "relaxed_in": "r²SCAN", "starting_structure": "a calculated one from the Alexandria database"}, "ground_state": {"method": "r²SCAN", "program": "dft", "energy_above_hull_meV_per_atom": 0, "band_gap_eV": 0.0, "band_gap_with_spin_orbit_eV": 0.0, "magnetic_order": "none"}, "notes_on_the_results": {"notes": ["When HSE06 is made self-consistent with spin–orbit coupling, there is still no gap."]}, "run_times": {"this_property": ["HSE06 single point with band energies (10 atoms, 64 k-points, bands at 4 k-points): 29 s on 16 vCPUs (AMD EPYC).", "r²SCAN+SOC single point with band energies (10 atoms, 128 k-points, with a search for the band edges over many further k-points): 54 s on 16 vCPUs (AMD EPYC).", "HSE06+SOC single point with band energies (10 atoms, 64 k-points, bands at 3 k-points): 2.6 min on 32 vCPUs (AMD EPYC).", "Together these used 1.7 vCPU-hours."]}}